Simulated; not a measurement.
{"formula": "Nd2CoPtO6", "space_group": "P2_1/c", "property": "electric field gradients and quadrupole couplings", "method": {"name": "r²SCAN+U (U = 2.3 eV on Co)", "program": "our DFT code", "known_error": "In our tests on 74 crystals, none a known magnet or with a U, 83 quadrupole couplings lay typically 10% from the measured ones, but small ones can be far off, and in four salts with nearly degenerate d orbitals Fe's Mössbauer splittings were mostly 1.6 to 3 times too large."}, "notes": ["The gradients are for atoms at rest. Vzz is the tensor's principal value of largest size. A coupling is the size of eQVzz/h, for the isotope's tabulated quadrupole moment Q (Stone, IAEA, INDC(NDS)-0833, 2021). A site's number counts its element's sites in the structure's order.", "Spin–orbit coupling is left out, which can move the gradients at and beside Pt. In our tests it moved some heavy elements' by next to nothing, and Bi's in Bi₂Se₃ by over half.", "The gradients are those of the magnetic state, whose order, uneven filling of the orbitals or slight distortion can give a site a gradient or an asymmetry that the structure's symmetry forbids. Where it makes a site's atoms differ, the largest is given. An NQR line leaves out the hyperfine field of that order, which would split it.", "Any hyperfine field from the 4f moments of Nd is left out.", "The remaining notes are on the crystal's structure and ground state.", "Nd is calculated as trivalent, with its 4f electrons held in the core, so their moment and levels are left out. Its PAW file is pslibrary's, regenerated with an added f projector that was set by agreement with VASP.", "VASP's runs for spin–orbit coupling didn't start from the ground state's filling of the orbitals, and with a U they may have ended in others.", "In our tests on oxides, the gap in r²SCAN with a U missed measured ones by 0.5 eV on average, and was about as often too wide as too narrow.", "The ground state's values with spin–orbit coupling are our DFT code's without it, plus the changes that VASP finds in r²SCAN+U, since our DFT code can't add it with our PAW files that hold 4f electrons in the core.", "r²SCAN+U can choose the wrong magnetic order, or give one to a crystal that really has none."], "caution": "The crystal's structure or ground state is in some doubt; see the notes after the results.", "structure": {"cell": {"a": 5.44, "b": 5.801, "c": 9.505, "beta": 124.87}, "sites": [["Nd", "4e", 0.2695, 0.067, 0.7501], ["Co", "2a", 0, 0, 0], ["Pt", "2d", 0.5, 0, 0.5], ["O", "4e", 0.151, 0.0314, 0.2511], ["O", "4e", 0.2469, 0.6953, 0.0498], ["O", "4e", 0.363, 0.2047, 0.0524]], "relaxed_in": "r²SCAN+U (U = 2.3 eV on Co)", "starting_structure": "a calculated one from the Open Quantum Materials Database"}, "values": {"sites": {"Nd": {"Vzz_1e21_V_per_m2": null}, "Co": {"Vzz_1e21_V_per_m2": 8.9, "asymmetry": 0.66, "Vzz_axis": "at 50° to its shortest bond (to O)", "isotope": "59Co", "quadrupole_coupling_size_MHz": 90.4, "highest_NQR_line_MHz": 18.5}, "Pt": {"Vzz_1e21_V_per_m2": null}, "O1": {"Vzz_1e21_V_per_m2": 11.6, "asymmetry": 0.08, "isotope": "17O", "quadrupole_coupling_size_MHz": 7.16, "highest_NQR_line_MHz": 2.15}, "O2": {"Vzz_1e21_V_per_m2": 11.9, "asymmetry": 0.11, "isotope": "17O", "quadrupole_coupling_size_MHz": 7.34, "highest_NQR_line_MHz": 2.2}, "O3": {"Vzz_1e21_V_per_m2": 12.1, "asymmetry": 0.17, "isotope": "17O", "quadrupole_coupling_size_MHz": 7.47, "highest_NQR_line_MHz": 2.23}}}, "ground_state": {"method": "r²SCAN+U", "program": "our DFT code", "energy_above_hull_meV_per_atom": 0, "magnetic_order_without_4f_moments": "antiferromagnetic"}, "notes_on_the_results": {"notes": ["In 10²¹ V/m², Vzz comes out as −11.0 (asymmetry 0.16) at Nd. That isn't given as a value, since the 4f electrons are frozen as a round shell, which leaves out their own gradient.", "In 10²¹ V/m², Vzz comes out as −3.24 (asymmetry 0.74) at Pt. That isn't given as a value, since it's what is left of large parts that cancel, on which our codes have disagreed.", "By Löwdin's projections, Co's d orbitals hold 7.23 electrons, and dxy + dx²−y² − (dxz + dyz)/2 − dz² is +0.36, with z along the axis of Vzz. These counts move charge from anions to cations, so they compare only between sites with like neighbours, and to about 0.03 electron. A positive imbalance makes Vzz more positive, but uneven p orbitals, which aren't counted, often outweigh it.", "The remaining notes are on the crystal's structure and ground state.", "The electrons with a U may settle in several states, and this is the lowest that a search found in this cell."]}, "run_times": {"this_property": ["Our DFT code, r²SCAN+U single point with electric field gradients (40 atoms, 80 k-points, spin-polarised): 87 s on 16 vCPUs (AMD EPYC).", "Our DFT code, r²SCAN+U single point (40 atoms, 80 k-points, spin-polarised): 1.7 min on 16 vCPUs (AMD EPYC).", "Together these used 50 vCPU-minutes."]}}